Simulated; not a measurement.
{"formula": "SrMg2CoGa", "space_group": "P4/mmm", "property": "optical response and colour of a metal", "method": {"name": "r²SCAN", "program": "dft", "known_error": "In our tests on 21 metals, its reflectance near 633 nm missed the measured one by 4 percentage points in the median, but by 19 to 28 in copper, TiN and AuAl₂, and in an earlier test by 38 in VN."}, "notes": ["The spectrum is that of independent particles, without local fields or spin–orbit coupling. The free electrons' damping isn't calculated, but taken as 0.1 eV. The transitions between bands are smeared by 0.1 eV, and their lifetimes, which would smooth peaks and dips, are left out.", "A reflectance is a flat surface's at normal incidence, and the colour is that of its mirror reflection in daylight. They and ε are means over polarisations. The film is free-standing and has that mean ε, and the sunlight is AM1.5G. The sphere is far smaller than the wavelength, and a value for a range is a mean over photon energy. The dip is the lowest clear local minimum from 390 to 750 nm, and its place is only rough.", "These are the figures of the magnetic order that is given, and can change much with that order. The plasma energy and colour can be far off if the moments are false.", "The lowest plasmon is taken as the first energy at which ε₁ rises through zero with an ε₂ under 2, or under 5 if that zero is sharp. The strongest peak of energy loss can lie far higher. Over 8 eV ε₁ often grazes zero, so the plasmon can be many eV wide, and another zero could have counted. Its energy hasn't been tested against measurement.", "The remaining notes are on the crystal's structure and ground state.", "r²SCAN puts the magnetic metals Cr, Fe and Co too low in energy beside many of their compounds, so one that has been made can seem unstable, most of all where that element is among its competing phases.", "r²SCAN can give a metal moments that are too large, or that the real one lacks, and can choose the wrong order."], "structure": {"cell": {"a": 4.906, "c": 4.673}, "sites": [["Sr", "1a", 0, 0, 0], ["Mg", "2e", 0, 0.5, 0.5], ["Co", "1d", 0.5, 0.5, 0.5], ["Ga", "1c", 0.5, 0.5, 0]], "relaxed_in": "r²SCAN", "starting_structure": "a calculated one from the Alexandria database"}, "values": {"unscreened_plasma_energy_of_free_electrons_eV": 1.94, "least_unscreened_plasma_energy_over_polarisations_eV": 1.83, "polarisation_of_plasmon_and_onset": "along c", "lowest_plasmon_eV": 11.63, "interband_onset_eV": null, "reflectance_percent": {"450 nm": 51, "550 nm": 44, "633 nm": 51, "650 nm": 51}, "permittivity_at_633_nm": {"ε1": 3.4, "ε2": 20}, "dip_in_reflectance": {"wavelength_nm": 540, "reflectance_percent": 44}, "interband_ε2": {"0.5 eV": 18, "0.75 eV": 11, "1 eV": 19, "1.25 eV": 20, "1.5 eV": 20, "2 eV": 19, "3 eV": 16, "5 eV": 5.1}, "colour_CIELAB": {"L*": 74, "a*": 6, "b*": -3, "C*": 7}, "sunlight_absorbed_by_an_opaque_piece_percent": 51, "daylight_through_a_10_nm_film_percent": 29, "width_of_hyperbolic_range_eV": 0.0, "absorption_of_a_small_sphere_in_water_um2_per_um3": {"400 to 700 nm": 15, "700 to 1350 nm": 4.7}, "mean_interband_ε2_from_800_to_2500_nm": 17}, "ground_state": {"method": "r²SCAN", "program": "dft", "energy_above_hull_meV_per_atom": 147, "magnetic_order": "antiferromagnetic"}, "notes_on_the_results": {"notes": ["The free electrons' plasma energy is 1.94 eV (1.8 across c and 2.1 along c). The plasmon is given for light polarised along c, where the crystal conducts best. That polarisation's ε₁ first rises through zero at 0.57 eV, but with an ε₂ of 19 that is too damped to count as a plasmon. The lowest zero that is sharp, or has little loss, is the plasmon at 11.63 eV.", "Up to 8 eV, the mean ε₂ of the transitions between bands has local peaks of 21 at 1.4 eV and 18 at 2.7 eV. For light polarised along c, the ε₂ of the transitions between bands is already over 1 at 0.3 eV, the lowest energy that is looked at, so no onset is given. A clear window, in which it stays under 1 just above the plasmon, is looked for only where the plasmon lies under 5 eV.", "The absorption of a small sphere of it in water has no strong, clear peak between 0.5 and 5 eV, but rises to 102 μm² per μm³ by 5 eV. The sphere's plasmon needs ε₁ near −3.5 and a small ε₂.", "From 2.82 eV to 3.02 eV, ε₁ is negative for one polarisation and positive for another, and that is the widest of several such stretches. But to count as hyperbolic it has to be larger in size than ε₂ in both, and no such range is 0.05 eV wide. Within that stretch it comes nearest at 2.92 eV, where ε is 0.63 + 12i across c and −5.5 + 24i along c."]}, "run_times": {"this_property": ["r²SCAN single point with independent-particle optics (10 atoms, 384 k-points, 192-point k-mesh for the optics, 145 bands, k·p interpolation between the k-points, spin-polarised): 65 s on 16 vCPUs (AMD EPYC)."]}}